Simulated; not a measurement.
{"formula": "Pd5InTe", "space_group": "P4/mmm", "property": "Bader charges", "method": {"name": "r²SCAN, with Bader's analysis of the density", "program": "our DFT code", "known_error": "In our tests on over 100 crystals, our DFT code's and VASP's mean charges of an element differed by 0.01 e in the median, and by about 0.3 e at most, in perchlorates, where our DFT code's match a calculation with all the electrons."}, "notes": ["Sites are numbered by element in the order of the structure's list, and are given only where an element's atoms differ by 0.05 e or more.", "A Bader charge is not an oxidation state: in a salt it's usually smaller, and in an alloy it also counts how the atoms share the space.", "Our own script averages the atoms' charges, and gives any maximum of the density on a bond between two like atoms of a non-metal or metalloid to those atoms.", "Electrons between the atoms, as in an electride, count as an atom's unless the density has a maximum there.", "The values leave out spin–orbit coupling."], "values": {"mean_charges_e": {"Pd": -0.22, "In": 0.84, "Te": 0.26}, "charges_of_unlike_sites_e": {"Pd1": -0.27, "Pd2": -0.21}, "mean_basin_volumes_Å3": {"Pd": 17.4, "In": 14.9, "Te": 20.8}}, "structure": {"cell": {"a": 4.089, "c": 7.346}, "sites": [["Pd", "1a", 0, 0, 0], ["Pd", "4i", 0, 0.5, 0.2646], ["In", "1c", 0.5, 0.5, 0], ["Te", "1b", 0, 0, 0.5]], "relaxed_in": "r²SCAN", "starting_structure": "a calculated one from the Alexandria database"}, "ground_state": {"method": "r²SCAN", "program": "our DFT code", "energy_above_hull_meV_per_atom": 2, "magnetic_order": "none"}, "run_times": {"this_property": ["Our DFT code, r²SCAN single point with Bader charges (7 atoms, 720 k-points): 19 s on 4 vCPUs (AMD EPYC)."]}}